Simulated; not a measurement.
{"formula": "Y5Pd2", "space_group": "C2/c", "property": "plasma frequency and Fermi velocity", "method": {"name": "r²SCAN", "program": "The DFT code and BoltzTraP2 26.3.1", "known_error": "In our tests on 28 metals, its plasma frequencies missed the measured ones by 13% in the median and were mostly too high, most of all in the magnets Fe and FeSn, at 1.7 and 2.6 times the measured."}, "notes": ["BoltzTraP2 interpolated the bands from 3364 irreducible k-points. The sums over the Fermi surface are at 300 K, without spin–orbit coupling. The plasma frequency is Drude's, unscreened. All electrons are taken to have one mean free path λ, which isn't calculated. Correlations that make electrons heavier are left out.", "These are the figures of the magnetic order that is given, and can change much with that order."], "caution": "The crystal's structure or ground state is in some doubt; see the notes after the results.", "structure": {"cell": {"a": 16.809, "b": 6.553, "c": 7.047, "beta": 96.56}, "sites": [["Y", "4e", 0, 0.0676, 0.25], ["Y", "8f", 0.0958, 0.3906, 0.925], ["Y", "8f", 0.2185, 0.064, 0.3122], ["Pd", "8f", 0.1104, 0.2024, 0.5689]], "relaxed_in": "r²SCAN", "starting_structure": "a calculated one from the Alexandria database"}, "values": {"plasma_frequency_eV": 1.78, "rms_fermi_velocity_1e5_m_per_s": 1.69, "resistivity_times_mean_free_path_1e-16_ohm_m2": 28.0, "lowest_plasma_frequency_eV": 1.64, "highest_plasma_frequency_eV": 1.94, "resistivity_times_mean_free_path_along_best_axis_1e-16_ohm_m2": 24.4, "resistivity_times_mean_free_path_along_worst_axis_1e-16_ohm_m2": 32.8, "spin_polarisation_of_current_percent": 2}, "ground_state": {"method": "r²SCAN", "program": "dft", "energy_above_hull_meV_per_atom": 12, "magnetic_order": "ferromagnetic", "kind_of_order_is_decided_in_this_method": false}, "notes_on_the_results": {"notes": ["The plasma frequency is 1.94 eV at 8° from the normal to the ab plane, 1.75 at 8° from a and 1.64 along b, with a root mean square of 1.78.", "The resistivity times λ is 24.4 × 10⁻¹⁶ Ω m² at 8° from the normal to the ab plane, 28.2 at 8° from a and 32.8 along b, with a harmonic mean of 28.0.", "The mean plasma frequency is 1.28 eV for the majority spin and 1.25 eV for the minority spin, which add in squares. In these sums the two spins have 0.66 and 0.51 states per eV and atom, with root-mean-square velocities of 1.61 and 1.79 × 10⁵ m/s. With one relaxation time, the current's spin polarisation is 2%, in favour of the majority spin.", "The remaining notes are on the crystal's structure and ground state.", "The magnetic order is undecided, since the lowest states are too close to rank with confidence. DFT often gives a metal weak moments that the real one lacks, so this one's may not be real."]}, "run_times": {"this_property": ["r²SCAN single point with band energies, 17 runs (14 atoms, 240 k-points, spin-polarised): from 1.8 min (bands at 57 k-points) to 2.9 min (bands at 320 k-points) on 16 vCPUs (AMD EPYC), summing to 40 min.", "BoltzTraP2, band interpolation and Boltzmann transport, 4 runs (14 atoms, 20 bands): from 4 s (57 irreducible k-points) to 13 s (1,188 irreducible k-points) on 4 vCPUs (AMD EPYC), summing to 28 s.", "BoltzTraP2, band interpolation and Boltzmann transport (14 atoms, 20 bands, 3,364 irreducible k-points): 33 s on 32 vCPUs (AMD EPYC).", "Together these used 11 vCPU-hours."]}}